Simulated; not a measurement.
{"formula": "SrCrO3", "space_group": "P4/mmm", "property": "altermagnetism and spin splitting", "method": {"name": "r²SCAN+U (U = 1 eV on Cr)", "program": "dft", "known_error": "Its classing of a given order agreed with a second analysis for all 137 antiferromagnets in our tests, so it is as sure as the calculated order and structure."}, "notes": ["These values belong to the calculated collinear order, which may well not be the real one, and another order would have others.", "The remaining notes are on the crystal's structure and ground state.", "r²SCAN+U can choose the wrong magnetic order, or give one to a crystal that really has none.", "With a U, an order of the d orbitals can distort a crystal far more than it really does."], "caution": "The crystal's structure or ground state is in some doubt; see the notes after the results.", "structure": {"cell": {"a": 3.786, "c": 3.883}, "sites": [["Sr", "1a", 0, 0, 0], ["Cr", "1d", 0.5, 0.5, 0.5], ["O", "1c", 0.5, 0.5, 0], ["O", "2e", 0, 0.5, 0.5]], "relaxed_in": "r²SCAN+U (U = 1 eV on Cr)", "starting_structure": "a calculated one from the Materials Project"}, "values": {"is_altermagnet": false, "largest_spin_moment_within_a_sphere_μB": 1.72}, "measured": ["Measured: ordered moment 0.8 μB (tetragonal perovskite, for Cr, minority tetragonal phase)."], "ground_state": {"method": "r²SCAN+U", "program": "dft", "energy_above_hull_meV_per_atom": 46, "magnetic_order": "antiferromagnetic", "kind_of_order_is_decided_in_this_method": false}, "notes_on_the_results": {"notes": ["In the calculated order, spins are parallel out to 3.79 Å, and opposed in all of the Cr–Cr pairs at 3.88 Å and in none at 5.35 Å. The real crystal's pattern can be another.", "It isn't an altermagnet, since a translation takes one spin's atoms to the other's, which makes the two spins' bands the same at every k-point. None of the orders that were searched is one.", "The remaining notes are on the crystal's structure and ground state.", "The crystal's structure is within 0.1 Å of space group Pm-3m.", "The crystal's relaxation began in space group Pm-3m with 5 atoms in the primitive cell, and didn't keep that symmetry.", "Another structure of this formula, one built by analogy with a form of SrMoO₃, in space group P4/mmm, which starts out like the crystal and relaxes to a lower minimum, lies 14 meV per atom below the crystal.", "The Cr ions lie on a symmetry axis and, by a rough count from the net moment, may have their d level partly filled. Uniform strains that split it led to no clearly lower state, but no run started from a Jahn–Teller distortion that alternates from ion to ion. So r²SCAN+U could have missed a gap that needs such a distortion, or an order of the orbitals or charges.", "The crystal comes out as a metal with its U, which suits insulators: a U favours moments, and an order of charges or orbitals that would open a gap can be missed."]}}